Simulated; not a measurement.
{"formula": "Ba2LaTaO6", "space_group": "P2_1/c", "property": "Seebeck coefficient against doping and temperature", "of": {"carriers": "electrons"}, "method": {"name": "Boltzmann equation at a constant relaxation time, on r²SCAN's bands with spin–orbit coupling", "program": "The DFT code and BoltzTraP2 26.3.1", "known_error": "In our only tests with gaps over 1 eV in r²SCAN, on three oxides and TiCoSb, whose gaps reach 2.2 eV, it fell short of all 14 measured coefficients, typically by a third. Our checks add no k-points between the lines that a note describes, so a value can occasionally be off by several times what they show, above all where many bands cross near an edge, as in a supercell."}, "notes": ["Each mass is that of one parabolic band with as many electrons and the same conductivity or Seebeck coefficient.", "The values without an axis are for grains of all orientations side by side. In so low a symmetry the axes are the conductivity's principal ones, which are found anew at each doping and temperature.", "While one sign of carrier conducts, the coefficient depends on how the relaxation time changes with energy, and not on its length. The second set of values has scattering in proportion to the density of states, which in doped crystals missed measurements by more, nearly always falling short, and sometimes had the wrong sign.", "Doping only moves the Fermi level in the static crystal's bands, which is crude at 10²¹ per cm³. Phonon drag and polarons are left out, and whether the crystal can be so doped or so heated isn't calculated.", "The remaining notes are on the crystal's structure and ground state.", "In a wide-gap oxide of Ti, V, Nb, Ta, Mo or W, the gap in r²SCAN is typically 0 to 15% below the measured edge of absorption, by our tests."], "structure": {"cell": {"a": 6.165, "b": 6.097, "c": 10.537, "beta": 125.15}, "sites": [["Ba", "4e", 0.2585, 0.0067, 0.752], ["La", "2a", 0, 0, 0], ["Ta", "2d", 0.5, 0, 0.5], ["O", "4e", 0.2029, 0.0045, 0.2737], ["O", "4e", 0.3053, 0.7222, 0.0387], ["O", "4e", 0.3227, 0.2395, 0.5391]], "relaxed_in": "r²SCAN", "starting_structure": "a calculated one from the Materials Project"}, "values": {"net_doping_per_cm3": [1e+18, 1e+19, 1e+20, 1e+21], "seebeck_coefficient_microvolt_per_K": {"300 K": [-579, -383, -199, -76], "600 K": [-686, -488, -294, -131], "900 K": [-745, -547, -351, -169]}, "seebeck_coefficient_with_scattering_by_density_of_states_microvolt_per_K": {"300 K": [-492, -299, -141, -21], "600 K": [-610, -412, -223, -75], "900 K": [-674, -476, -281, -115]}, "seebeck_coefficient_by_axis_microvolt_per_K": {"best conducting": {"300 K": [-578, -382, -196, -61], "600 K": [-673, -475, -280, -115], "900 K": [-728, -530, -334, -154]}, "second": {"300 K": [-582, -385, -200, -66], "600 K": [-679, -481, -286, -119], "900 K": [-734, -536, -339, -157]}, "third": {"300 K": [-562, -370, -234, -174], "600 K": [-817, -619, -426, -209], "900 K": [-842, -643, -443, -228]}}, "conductivity_over_relaxation_time_1e18_per_ohm_m_s": {"300 K": [0.031, 0.31, 3.1, 27], "600 K": [0.029, 0.29, 2.9, 27], "900 K": [0.027, 0.27, 2.7, 25]}, "conductivity_over_relaxation_time_by_axis_1e18_per_ohm_m_s": {"best conducting": {"300 K": [0.05, 0.5, 4.9, 39], "600 K": [0.044, 0.44, 4.3, 36], "900 K": [0.038, 0.38, 3.7, 33]}, "second": {"300 K": [0.041, 0.41, 4.0, 34], "600 K": [0.037, 0.37, 3.6, 32], "900 K": [0.033, 0.33, 3.2, 29]}, "third": {"300 K": [0.0038, 0.036, 0.3, 9.6], "600 K": [0.0065, 0.066, 0.7, 12], "900 K": [0.011, 0.11, 1.1, 14]}}, "fermi_level_above_the_conduction_band_bottom_eV": {"300 K": [-0.1, -0.04, 0.03, 0.17], "600 K": [-0.27, -0.15, -0.02, 0.15], "900 K": [-0.46, -0.28, -0.1, 0.12]}, "conductivity_mass_in_electron_masses": {"300 K": [0.9, 0.9, 0.91, 1.0], "600 K": [0.97, 0.97, 0.98, 1.1], "900 K": [1.0, 1.0, 1.1, 1.1]}, "seebeck_mass_in_electron_masses": {"300 K": [1.9, 2.0, 2.0, 2.6], "600 K": [2.2, 2.2, 2.3, 2.5], "900 K": [2.3, 2.3, 2.4, 2.4]}, "highest_power_factor_over_relaxation_time_1e10_W_per_m_K2_s": {"300 K": 16, "600 K": 46, "900 K": 72}, "doping_at_that_power_factor_per_cm3": {"300 K": 1e+21, "600 K": 1e+21, "900 K": 1e+21}, "seebeck_coefficient_at_that_power_factor_microvolt_per_K": {"300 K": -76, "600 K": -131, "900 K": -169}, "with_a_coefficient_of_at_least_100_microvolt_per_K": {"highest_power_factor_over_relaxation_time_1e10_W_per_m_K2_s": {"300 K": 14}, "doping_at_that_power_factor_per_cm3": {"300 K": 2e+20}, "seebeck_coefficient_at_that_power_factor_microvolt_per_K": {"300 K": -139}}, "gap_of_these_bands_eV": 4.1}, "ground_state": {"method": "r²SCAN", "program": "dft", "energy_above_hull_meV_per_atom": 0, "magnetic_order": "none"}, "notes_on_the_results": {"notes": ["The bands have a gap of 4.10 eV, against a gap of 4.13 eV without spin–orbit coupling. r²SCAN puts empty f bands too low and filled ones too high, so these results would be unreliable if the narrow f bands of La lay near a band edge, which this calculation doesn't tell.", "Within 0.3 eV of their bottom, the conduction bands have minima at Γ (one valley), at Γ (one valley, 0.03 eV higher), at the zone-boundary point k = (0.5, 0.5, −0.5) (one valley, shared by 2 bands, 0.16 eV higher) and at Γ (one valley, 0.16 eV higher). Here k is in the reciprocal axes of the conventional cell. Valleys with a barrier of under 15 meV between them count as one. Where two bands cross, the interpolation can make the crossing look like a valley.", "The sums count the calculated bands' states within 1.2 eV of the band edges, with BoltzTraP2's limit on the Fermi function's argument (fd._FD_XMAX) set to 60. For the second set, our script finds the mean squared velocity at each energy in bins of 0.005 meV, on up to eight randomly shifted k-meshes.", "BoltzTraP2 interpolated the bands from 793 k-points that symmetry leaves distinct, and misses further points near the edges by about 2 meV. The crystal's lattice planes lie up to 8.6 Å apart, so each k-point near a band edge was put on a line of 12 across the zone, at right angles to those planes. As a check, the sums were repeated with lines of half as many, and with a Fourier series that is smoother from one line to the next, each time with other random shifts. That changes the given tables of Seebeck coefficients and conductivities by 1% or less, with a coefficient's size taken as at least 86 μV/K and at most 500.", "The highest power factor is sought among the dopings of 10¹⁷ to 10²¹ per cm³ that give the coefficient the carriers' own sign, and leave the Fermi level within 0.5 eV of the gap. At 300, 600 and 900 K it is still rising at one of those limits. At 300 K its coefficient is under 100 μV/K in size, so the carriers' own conduction of heat would leave a poor thermoelectric."]}, "run_times": {"this_property": ["r²SCAN+SOC single point with band energies, 3 runs (20 atoms, 36 k-points): from 34 s (bands at 40 k-points) to 1.9 min (bands at 191 k-points) on 16 vCPUs (AMD EPYC), summing to 3.9 min.", "r²SCAN+SOC single point with band energies, 3 runs (20 atoms, 36 k-points): from 87 s (bands at 161 k-points) to 3.1 min (bands at 162 k-points) on 16 vCPUs (Intel Xeon), summing to 6.4 min.", "BoltzTraP2, band interpolation and Boltzmann transport, 3 runs (20 atoms, 25 bands): from 25 s to 30 s (both of those: 793 irreducible k-points) on 4 vCPUs (AMD EPYC), summing to 81 s.", "BoltzTraP2, band interpolation and search for valleys (20 atoms, 25 bands, 315 irreducible k-points): 3 s on 4 vCPUs (Intel Xeon).", "Together these used 2.8 vCPU-hours."]}}